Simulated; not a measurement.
{"formula": "GeSi", "crystal": "ordered SiGe", "space_group": "F-43m", "property": "how much a point defect lowers the lattice thermal conductivity", "of": {"defect": "W on Si's site", "site": "4c (0.25, 0.25, 0.25)", "charge": -1, "unpaired_electrons": 1, "guest's_distance_from_that_site_in_r²SCAN_Å": 0.0, "masses_amu": {"W": 183.8, "Si": 28.1}, "1e20_per_cm3_as_percent_of_the_atoms": 0.21}, "series": ["Defects on Si's site in ordered SiGe, at a charge of −1, as scatterers of heat", "W on Si's site in ordered SiGe, at each charge, as a scatterer of heat", "W on Si's site in different crystals, at a charge of −1, as a scatterer of heat"], "method": {"programs": "VASP 6.6.1 for the forces, phono3py 4.13 for three-phonon scattering and the Boltzmann equation, FourPhonon 1.3 for four-phonon scattering, and our own scripts for the sum over the three lowest branches, isotope scattering (by Tamura's formula), relaxations, force constants and T-matrix", "steps": ["The defect's spin and starting structure were taken from a separate search of ours in VASP, among several structures. By that search's energies in r²SCAN, set against HSE06's band edges, this is its stable charge for Fermi levels from 1.05 to 1.09 eV above the valence-band top, in a gap of 1.09 eV.", "It was relaxed in r²SCAN in supercells of 64 and 216 sites, and from r²SCAN's structure in HSE06 and in PBEsol in 64, each at that method's own lattice constants, in a uniform background charge, with its spin held. Since one k-point can distort a defect in the small supercell, r²SCAN relaxed it there with 4 symmetric ones, and the force that one alone then leaves was taken out of the other two methods' relaxations. Its distances and stretching constants are given for the large supercell in r²SCAN, and for the small one in the other two. ", "In each of those, force constants were calculated for the guest and its first neighbours, and for any far-moved or spin-bearing atoms and their neighbours, by moves of ±0.02 Å, with symmetry used for equivalent atoms. In r²SCAN's small supercell that was done for the nearest 17 atoms, out to about the second neighbours, and every method takes the outer ones' part from there. HSE06 and PBEsol take the change from the small supercell to the large one from r²SCAN. Further out, to about 11 Å, the change in the force constants comes from the defect's strain and the pure crystal's third-order constants.", "Each phonon's rate of scattering is the T-matrix's, which holds to all orders for one defect in an endless crystal (after Mingo and others, 2010). It's averaged over the defect's orientations, multiplied by the concentration, and added to the phonon's other rates. A rate that is given for a frequency is a weighted mean over the phonons within about 12% of it, each scaled to it as the fourth power (or within about 20% and as the square, for the pure crystal's). So near a sharp resonance it can be far from the rate at that very frequency. Mass and bonds interfere, so their separate parts don't add up to the whole. A resonance here is a frequency at which one scattering channel's phase shift rises through an odd multiple of π/2, where that channel scatters as strongly as it can. It may be sharp or very broad, and is counted only if the shift goes on by at least 0.1π before it falls back. The shifts are found with the crystal's spectrum smoothed over about 0.2% of its highest frequency, so a resonance that needs a sharper feature of that spectrum, such as a flat band's edge, isn't counted. In 200 tests on coarser grids of frequencies and wavevectors, 96% gave the same result within 3%. In the others the lowest resonance moved by up to 60%, or was found on only one grid.", "The pure crystal was relaxed in each method, at 0 K and with no thermal expansion. HSE06's was relaxed in r²SCAN with the hybrid's change in the forces and stress added, as found in a supercell of 64 atoms.", "Its harmonic force constants come from moving each atom by ±0.02 Å, in r²SCAN in a supercell of 216 atoms. HSE06's and PBEsol's are those, plus the method's own difference from r²SCAN in 64 atoms. Each supercell has one k-point, away from Γ, and a cutoff of 420 eV. The host's Ge has its d shell in the PAW core. The dipoles' long-range part has VASP's Born charges in PBEsol, and the electronic permittivity in r²SCAN from our DFT code.", "Its third- and fourth-order constants were fitted to the forces in small, randomly shaken supercells, in r²SCAN and in PBEsol. HSE06 has no fit of its own. It takes r²SCAN's, with the third order multiplied by 1.01, the ratio of the two methods' cubic forces in one shaken supercell.", "The conductivity is the lattice's alone, with three-phonon, four-phonon and natural isotope scattering, and is a mean over directions unless one is named. Relaxation times were summed over a mesh of 29,791 wavevectors, except in the three lowest branches, which our own script summed over 6,000 distinct ones that crowd towards Γ. There the three- and four-phonon rates are interpolated, with the three-phonon ones near Γ calculated on meshes two and four times as fine. For longer waves than were calculated, both are taken to fall as the square of the frequency. What the full solution of the Boltzmann equation adds to the relaxation times' result was taken from a mesh of 9,261 wavevectors, and the tunnelling between branches was added."], "known_error": "This method missed our pass mark against measurements at 300 K. For 11 impurities that give few free carriers, r²SCAN's added thermal resistivity is typically off by a factor of 1.6, either way, where the mark was 1.5. The worst three are off by 2.5 to 3, and the conductivity itself typically by 22%. Of 21 pairs of their samples that differ clearly, 15 are in the right order. A twelfth impurity gave no result. It's much worse for dopants that give free carriers. For five in Si, 3C-SiC and GaN, the measured added resistivity is typically four times r²SCAN's, and can be far more, probably because the carriers' own scattering is left out. So these values aren't those of a crystal with that many free carriers. The change in the force constants is cut off beyond the nearest atoms, in every method alike. Against r²SCAN's own forces for a frozen sound wave, on ten dopants, that put the bonds' part of the scattering off by about 10% in the middle of the acoustic band, and by a typical factor of 1.5 (2.7 at worst) at the lowest frequencies tested, either way. Against published calculations of 12 defects, r²SCAN's added resistivity is within 40% for nine. For three shallow dopants it's about two to four times smaller than theirs, which we haven't explained."}, "results": {"r²SCAN": {"mean_conductivity_at_300_K_without_free_carriers_W_per_m_K": {"pure": 128, "1e17 per cm³": 126, "1e18 per cm³": 114, "1e19 per cm³": 78.4, "1e20 per cm³": 35.7, "1e21 per cm³": 12.8}, "defects_per_cm3_that_lower_it_by": {"a tenth": 8.7e+17, "half": 2.1e+19}, "with_1e20_defects_per_cm3": {"fall_at_300_K_percent": 72, "added_thermal_resistivity_at_300_K_m_K_per_kW": 20, "conductivity_at_300_K_with_part_of_the_scattering_W_per_m_K": {"the change of mass alone": 45.0, "the change of the bonds alone": 55.2}, "other_conductivities_W_per_m_K": {"at 200 K": {"pure": 194, "with_defects": 49.2}, "at 400 K": {"pure": 95.0, "with_defects": 29.3}, "at 600 K": {"pure": 61.1, "with_defects": 22.4}, "with boundaries that limit free paths to 20 nm, at 300 K": {"pure": 10.5, "with_defects": 7.08}, "with boundaries that limit free paths to 100 nm, at 300 K": {"pure": 29.5, "with_defects": 12.9}, "with boundaries that limit free paths to 1000 nm, at 300 K": {"pure": 73.1, "with_defects": 19.9}}, "below_which_half_of_the_heat_is_carried_by_relaxation_times_at_300_K": {"frequency_THz": {"pure": 2.1}, "free_path_nm": {"pure": 780}}, "mean_scattering_rates_of_phonons_at_300_K_per_ns": {"0.5 THz": {"by_their_mass_alone": 0.048, "in_the_pure_crystal": 0.74}, "1 THz": {"by_their_mass_alone": 1.0}, "1.5 THz": {"in_the_pure_crystal": 2.6}, "2 THz": {"in_the_pure_crystal": 4.0}, "3 THz": {"by_their_mass_alone": 56, "in_the_pure_crystal": 22}, "4 THz": {"by_their_mass_alone": 37, "in_the_pure_crystal": 33}}}, "lowest_resonance": {"frequency_THz": 1.9}, "the_guest's_neighbours": [{"to": "4 Ge", "distance_Å": 2.45, "stretching_constant_eV_per_Å2": 11.0}], "Si's_neighbours_in_the_pure_crystal": [{"to": "4 Ge", "distance_Å": 2.4, "stretching_constant_eV_per_Å2": 7.3}], "principal_stiffnesses_against_moving_that_atom_alone_eV_per_Å2": {"W": [17.5, 18.5, 18.5], "Si in the pure crystal": [13.1, 13.1, 13.1]}}, "HSE06": {"mean_conductivity_at_300_K_without_free_carriers_W_per_m_K": {"pure": 133, "1e17 per cm³": 132, "1e18 per cm³": 120, "1e19 per cm³": 82.7, "1e20 per cm³": 37.9, "1e21 per cm³": 13.5}, "defects_per_cm3_that_lower_it_by": {"a tenth": 9.6e+17, "half": 2.2e+19}, "with_1e20_defects_per_cm3": {"fall_at_300_K_percent": 72, "added_thermal_resistivity_at_300_K_m_K_per_kW": 19, "conductivity_at_300_K_with_part_of_the_scattering_W_per_m_K": {"the change of mass alone": 47.8, "the change of the bonds alone": 56.5}, "other_conductivities_W_per_m_K": {"at 200 K": {"pure": 203, "with_defects": 52.3}, "at 400 K": {"pure": 99.5, "with_defects": 31.1}, "at 600 K": {"pure": 64.4, "with_defects": 23.8}, "with boundaries that limit free paths to 20 nm, at 300 K": {"pure": 10.7, "with_defects": 7.32}, "with boundaries that limit free paths to 100 nm, at 300 K": {"pure": 30.5, "with_defects": 13.5}, "with boundaries that limit free paths to 1000 nm, at 300 K": {"pure": 75.5, "with_defects": 20.9}}, "below_which_half_of_the_heat_is_carried_by_relaxation_times_at_300_K": {"frequency_THz": {"pure": 2.2}, "free_path_nm": {"pure": 810}}, "mean_scattering_rates_of_phonons_at_300_K_per_ns": {"0.5 THz": {"by_their_mass_alone": 0.047, "in_the_pure_crystal": 0.68}, "1 THz": {"by_their_mass_alone": 1.0}, "1.5 THz": {"by_their_mass_alone": 10, "in_the_pure_crystal": 2.6}, "2 THz": {"in_the_pure_crystal": 3.8}, "3 THz": {"by_their_mass_alone": 56, "in_the_pure_crystal": 22}, "4 THz": {"by_their_mass_alone": 37, "in_the_pure_crystal": 30}}}, "lowest_resonance": {"frequency_THz": 2.1}, "the_guest's_neighbours": [{"to": "4 Ge", "distance_Å": 2.44, "stretching_constant_eV_per_Å2": 11.4}], "Si's_neighbours_in_the_pure_crystal": [{"to": "4 Ge", "distance_Å": 2.4, "stretching_constant_eV_per_Å2": 7.7}], "principal_stiffnesses_against_moving_that_atom_alone_eV_per_Å2": {"W": [17.6, 19.8, 19.8], "Si in the pure crystal": [13.5, 13.5, 13.5]}}, "PBEsol": {"no_result": "Relaxed in PBEsol, in the small supercell, its highest filled level lies only 0.07 eV below the lowest empty one of that spin. Its vibrations would then mix those levels, which force constants don't describe."}}, "structure": {"host": {"cell_in_Å": {"r²SCAN": {"a": 5.553}, "HSE06": {"a": 5.546}, "PBEsol": {"a": 5.56}}, "sites_in_r²SCAN": [["Ge", "4a", 0.0, 0.0, 0.0], ["Si", "4c", 0.25, 0.25, 0.25]], "starting_structure": "a calculated one from the Materials Project"}, "the_guest's_place_in_r²SCAN_as_fractions_of_the_cell": [0.25, 0.25, 0.25], "nearby_atoms_in_r²SCAN_in_Å_from_the_guest_with_x_along_a_and_y_in_the_plane_of_a_and_b": [["W", 0.0, 0.0, 0.0], ["Ge", -1.4, -1.42, -1.42], ["Ge", 1.4, 1.42, -1.42], ["Ge", 1.4, -1.42, 1.42], ["Ge", -1.4, 1.42, 1.42], ["Si", -0.01, 2.79, -2.79], ["Si", -0.01, -2.79, 2.79], ["Si", 0.01, -2.79, -2.79], ["Si", 0.01, 2.79, 2.79], ["Si", 2.8, 2.79, -0.01], ["Si", -2.8, -2.79, -0.01], ["Si", -2.8, -0.01, -2.79], ["Si", 2.8, -0.01, 2.79], ["Si", 2.8, -2.79, 0.01], ["Si", 2.8, 0.01, -2.79], ["Si", -2.8, 2.79, 0.01], ["Si", -2.8, 0.01, 2.79]]}, "notes": {"on all the methods": ["These values are for this defect alone, spread at random, with no clusters or precipitates. The higher concentrations may be far more than the crystal can dissolve.", "A charged defect comes with free carriers or with other defects that balance its charge, and their own scattering is left out, as is any heat that carriers conduct. For a shallow dopant, the free carriers can scatter more than the dopant does.", "Scattering by the defect's spin, or by its hopping between equivalent distortions, is left out.", "Spin–orbit coupling is left out.", "In r²SCAN, the added resistivity at 1e20 per cm³ changes by 1.7% without the finest mesh of wavevectors, by relaxation times, and by 6.6% if the second neighbours' own force constants come from the strain alone.", "In the small supercell, one k-point leaves a force of up to 0.18 eV/Å in r²SCAN on the structure that was relaxed with several. So the defect feels its periodic images strongly there, and the other methods' differences from r²SCAN are less sure.", "The real material's atoms are disordered, which scatters phonons strongly. This ordered model conducts much better, so a defect lowers its conductivity by a larger share.", "The pure crystal's own force constants and scattering rates were calculated once beforehand, in 105 core-hours, which the runs below leave out.", "VASP prints its BRMIX warning once in a charged cell's first, rough run, since that starts from neutral atoms' density. That one is harmless."], "on r²SCAN": ["Its highest filled level lies only 0.28 eV below the lowest empty one of that spin. The force constants are sensitive to that gap, and phonons may also scatter by exciting the electrons, which is left out.", "Left free, it lost some of the symmetry of r²SCAN's structure in the small supercell, but gained only 2 meV by that. The single k-point lacks that symmetry too and is the likely cause, so it was relaxed again with the symmetry held, and that is the structure used."], "on HSE06": ["Force constants that should be equal differ from their mean by up to 0.60 eV/Å², or 4.5% of a host atom's stiffness, so they are rough.", "Left free, it lost some of the symmetry of r²SCAN's structure in the small supercell, but gained only 23 meV by that. The single k-point lacks that symmetry too and is the likely cause, so it was relaxed again with the symmetry held, and that is the structure used."]}, "run_times": ["r²SCAN relaxation in VASP, 5 runs (64 to 216 atoms): 1,041 to 3,361 s each on 32 vCPUs (AMD EPYC, Intel Xeon).", "r²SCAN relaxation in VASP (64 atoms): 250 s on 16 vCPUs (Intel Xeon).", "r²SCAN force constants in VASP, 4 runs (64 atoms): 7,288 to 10,511 s each on 16 vCPUs (AMD EPYC, Intel Xeon).", "the change in the force constants, and the supercell's stability, 5 runs: 1 to 2 s each on 4 vCPUs (AMD EPYC, Intel Xeon).", "r²SCAN force constants in VASP, 2 runs (216 atoms): 4,735 to 5,961 s each on 32 vCPUs (AMD EPYC, Intel Xeon).", "the T-matrix, and the Boltzmann equation in phono3py, 2 runs: 351 to 422 s each on 16 vCPUs (AMD EPYC, Intel Xeon).", "the scattering's phase shifts, for any resonances, 2 runs: 83 to 92 s each on 16 vCPUs (Intel Xeon).", "HSE06 relaxation in VASP, 7 runs (64 atoms): 775 to 5,855 s each on 16 vCPUs (AMD EPYC, Intel Xeon).", "HSE06 single point, with the orbitals' phases, in VASP (64 atoms): 401 s on 16 vCPUs (AMD EPYC).", "HSE06 force constants in VASP, 5 runs (64 atoms): 1,834 to 8,649 s each on 16 vCPUs (AMD EPYC, Intel Xeon).", "PBEsol relaxation in VASP, 2 runs (64 atoms): 121 to 654 s each on 16 vCPUs (AMD EPYC)."]}